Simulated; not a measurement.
{"formula": "CsCu(BF4)2", "space_group": "R-3", "property": "refractive index and optical absorption", "method": {"name": "r²SCAN by independent particles, moved to HSE06's gap, without excitons, local fields, phonons or spin–orbit coupling", "program": "dft", "known_error": "In our tests on 54 crystals with direct gaps over 1.2 eV, it missed the refractive index measured below the gap by 3% on average, while Abbe numbers were about a quarter too high, and absorption near the edge was often only half the measured."}, "notes": ["The onsets rest on HSE06's gap, which is too narrow in such halides, and leave out excitons, which lower a real edge and so take back part of that error. In our tests on five, that gap lay from 1.5 eV under the measured edge of absorption to 0.3 above it.", "The remaining notes are on the crystal's structure and ground state.", "r²SCAN puts Cu's and Ag's filled d levels too high, so such a compound's gap is typically 1 to 2 eV too narrow, and can close."], "structure": {"cell": {"a": 5.114, "c": 23.525}, "sites": [["Cs", "3a", 0, 0, 0], ["Cu", "3b", 0, 0, 0.5], ["B", "6c", 0, 0, 0.239], ["F", "6c", 0, 0, 0.2991], ["F", "18f", 0.014, 0.2668, 0.2204]], "relaxed_in": "r²SCAN", "starting_structure": "a calculated one from the Alexandria database"}, "values": {"refractive_index_at_long_wavelengths": 1.39, "electronic_permittivity": 1.94, "refractive_index_at_589_nm": 1.4, "birefringence_at_long_wavelengths": 0.001, "birefringence_at_589_nm": 0.001, "abbe_number": 100, "onset_of_direct_absorption_at_1_per_μm_eV": 6.8, "onset_above_band_gap_eV": 2.5, "onset_of_direct_absorption_at_10_per_μm_eV": 10.56, "direct_absorption_at_589_nm_per_μm": 0, "efficiency_of_an_ideal_solar_cell_0.5_μm_thick_by_direct_absorption_percent": 0.0}, "ground_state": {"method": "r²SCAN", "program": "dft", "energy_above_hull_meV_per_atom": 55, "magnetic_order": "none"}, "notes_on_the_results": {"notes": ["Every transition is moved up by 2.15 eV, which makes the least direct gap 4.31 eV, as in HSE06. That is also its band gap, to within 0.02 eV.", "The transition across r²SCAN's least direct gap, at Γ, is forbidden or nearly so: its Kane energy 2|p|²/m is under 0.01 eV. No transition at that point up to 3.0 eV higher has a mean Kane energy of 1 eV.", "Direct absorption that is under 1 per μm, but can still matter in a thick piece, begins at the least direct gap of 4.31 eV.", "Some polarisation reaches 1 per μm at 6.78 eV, and at 6.86 eV all of them do, a spread of 0.08 eV. By axis, it is first reached at 6.78 eV across c and 6.86 eV along c.", "Up to 11 eV, the mean ε₂, smoothed by 0.1 eV, has a peak of 0.19 at 8.1 eV."]}, "run_times": {"this_property": ["HSE06 single point with band energies (12 atoms, 49 k-points, bands at 3 k-points): 6 s on 16 vCPUs (AMD EPYC).", "r²SCAN single point with independent-particle optics (12 atoms, 108 k-points, 83 bands, k·p interpolation between the k-points): 38 s on 4 vCPUs (Intel Xeon).", "r²SCAN single point with independent-particle optics (12 atoms, 108 k-points, 1 k-point for the optics, 18 empty bands): 19 s on 4 vCPUs (Intel Xeon).", "Together these used 5.4 vCPU-minutes."]}}